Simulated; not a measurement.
{"series": "Wet etching by water, with no further water molecules: Si–OSiH₃, with OH or CH₃ on the centre", "what_changes": "the number of CH₃ groups on the centre", "about": "These values are gathered from the members' own records, and the series may have further members that aren't given here. A pair of members is compared in the methods that have both. The methods disagree on it if two put it in opposite orders, each by more than any stated margin, and it's otherwise too close to tell if one is within that margin. Signs are counted likewise. A percentage is null where the mean size is within the margin. Agreement between methods doesn't show that they're right.", "quantities": [{"quantity": "the free-energy barrier at 25 °C, in kJ/mol, as the largest rise from the separate reactants, their complex or an intermediate", "methods_and_checks": ["Each cluster is a free molecule, whose name gives the bond that breaks after a dash, or as atoms 1 and 2 of its SMILES, and one step's rate isn't a film's etch rate. The functionals' values are def2-TZVPD single points by PySCF 2.15.1, in SMD water unless another continuum is named, on B3LYP-D4's structures, which a learned potential proposed, and with B3LYP-D4's vibrations. Any CCSD(T) is Psi4 1.11's DLPNO, with MP2's correction to the basis limit and ωB97M-V's solvation. The separate reactants are the cluster alone, and the etchant with its waters, each at 1 mol/L but for water, which is pure. Every method's barrier is along the path whose top is the lowest found by ωB97M-V, though it may start from a minimum beside that path, and every method's highest free energy is on that same path, which needn't be the lowest by the other methods. These calculations missed their check against measurements. ωB97M-V's barriers are 13 kJ/mol (17%) off on average for molecules in water, and order 49 of 53 clearly different pairs rightly, but its differences are about as far off as the measured ones are large. Against films' etch rates it's 27 kJ/mol (30%) off for Si, Ge and their compounds, and 44 (54%) too low for metals' oxides. It orders only 24 of 35 clear pairs of films rightly, and wrongly makes nitride faster than silica in dilute HF, and Ge slower than Si in H₂O₂."], "members": [{"member": "Si(OH)₃–OSiH₃", "note": "Associative.", "ωB97M-V": 143.0, "PBE0-D3(BJ)": 139.4, "r²SCAN-D4": 133.9, "LC-ωPBE-D3(BJ)": 142.9, "CCSD(T)": 152.6, "ωB97M-V in C-PCM": 142.0}, {"member": "Si(CH₃)(OH)₂–OSiH₃", "note": "Associative.", "ωB97M-V": 150.6, "PBE0-D3(BJ)": 148.3, "r²SCAN-D4": 144.3, "LC-ωPBE-D3(BJ)": 153.4, "CCSD(T)": 159.6, "ωB97M-V in C-PCM": 152.3}], "agreement": {"margin": 4.0, "all methods": {"on_each_member's_sign": {"agree": 2, "disagree": 0}, "on_each_pair's_order": {"agree": 1, "disagree": 0}}, "PBE0-D3(BJ) against ωB97M-V": {"on_each_member's_sign": {"agree": 2, "disagree": 0}, "on_each_pair's_order": {"agree": 1, "disagree": 0}, "mean_difference": -2.95, "mean_absolute_difference_as_percent_of_the_mean_size": 2.0, "mean_absolute_difference_in_changes_between_members_as_percent_of_their_mean_size": 17.1}, "r²SCAN-D4 against ωB97M-V": {"on_each_member's_sign": {"agree": 2, "disagree": 0}, "on_each_pair's_order": {"agree": 1, "disagree": 0}, "mean_difference": -7.7, "mean_absolute_difference_as_percent_of_the_mean_size": 5.2, "mean_absolute_difference_in_changes_between_members_as_percent_of_their_mean_size": 36.8}, "LC-ωPBE-D3(BJ) against ωB97M-V": {"on_each_member's_sign": {"agree": 2, "disagree": 0}, "on_each_pair's_order": {"agree": 1, "disagree": 0}, "mean_difference": 1.35, "mean_absolute_difference_as_percent_of_the_mean_size": 1.0, "mean_absolute_difference_in_changes_between_members_as_percent_of_their_mean_size": 38.2}, "CCSD(T) against ωB97M-V": {"on_each_member's_sign": {"agree": 2, "disagree": 0}, "on_each_pair's_order": {"agree": 1, "disagree": 0}, "mean_difference": 9.3, "mean_absolute_difference_as_percent_of_the_mean_size": 6.3, "mean_absolute_difference_in_changes_between_members_as_percent_of_their_mean_size": 7.9}, "ωB97M-V in C-PCM against ωB97M-V": {"on_each_member's_sign": {"agree": 2, "disagree": 0}, "on_each_pair's_order": {"agree": 1, "disagree": 0}, "mean_difference": 0.35, "mean_absolute_difference_as_percent_of_the_mean_size": 0.9, "mean_absolute_difference_in_changes_between_members_as_percent_of_their_mean_size": 35.5}}}, {"quantity": "the path's highest free energy above the separate reactants at 25 °C, in kJ/mol", "methods_and_checks": ["Each cluster is a free molecule, whose name gives the bond that breaks after a dash, or as atoms 1 and 2 of its SMILES, and one step's rate isn't a film's etch rate. The functionals' values are def2-TZVPD single points by PySCF 2.15.1, in SMD water unless another continuum is named, on B3LYP-D4's structures, which a learned potential proposed, and with B3LYP-D4's vibrations. Any CCSD(T) is Psi4 1.11's DLPNO, with MP2's correction to the basis limit and ωB97M-V's solvation. The separate reactants are the cluster alone, and the etchant with its waters, each at 1 mol/L but for water, which is pure. Every method's barrier is along the path whose top is the lowest found by ωB97M-V, though it may start from a minimum beside that path, and every method's highest free energy is on that same path, which needn't be the lowest by the other methods. These calculations missed their check against measurements. ωB97M-V's barriers are 13 kJ/mol (17%) off on average for molecules in water, and order 49 of 53 clearly different pairs rightly, but its differences are about as far off as the measured ones are large. Against films' etch rates it's 27 kJ/mol (30%) off for Si, Ge and their compounds, and 44 (54%) too low for metals' oxides. It orders only 24 of 35 clear pairs of films rightly, and wrongly makes nitride faster than silica in dilute HF, and Ge slower than Si in H₂O₂."], "members": [{"member": "Si(OH)₃–OSiH₃", "ωB97M-V": 143.0, "PBE0-D3(BJ)": 139.4, "r²SCAN-D4": 133.9, "LC-ωPBE-D3(BJ)": 142.9, "CCSD(T)": 152.6, "ωB97M-V in C-PCM": 142.0}, {"member": "Si(CH₃)(OH)₂–OSiH₃", "ωB97M-V": 150.6, "PBE0-D3(BJ)": 148.3, "r²SCAN-D4": 144.3, "LC-ωPBE-D3(BJ)": 153.4, "CCSD(T)": 159.6, "ωB97M-V in C-PCM": 152.3}], "agreement": {"margin": 4.0, "all methods": {"on_each_member's_sign": {"agree": 2, "disagree": 0}, "on_each_pair's_order": {"agree": 1, "disagree": 0}}, "PBE0-D3(BJ) against ωB97M-V": {"on_each_member's_sign": {"agree": 2, "disagree": 0}, "on_each_pair's_order": {"agree": 1, "disagree": 0}, "mean_difference": -2.95, "mean_absolute_difference_as_percent_of_the_mean_size": 2.0, "mean_absolute_difference_in_changes_between_members_as_percent_of_their_mean_size": 17.1}, "r²SCAN-D4 against ωB97M-V": {"on_each_member's_sign": {"agree": 2, "disagree": 0}, "on_each_pair's_order": {"agree": 1, "disagree": 0}, "mean_difference": -7.7, "mean_absolute_difference_as_percent_of_the_mean_size": 5.2, "mean_absolute_difference_in_changes_between_members_as_percent_of_their_mean_size": 36.8}, "LC-ωPBE-D3(BJ) against ωB97M-V": {"on_each_member's_sign": {"agree": 2, "disagree": 0}, "on_each_pair's_order": {"agree": 1, "disagree": 0}, "mean_difference": 1.35, "mean_absolute_difference_as_percent_of_the_mean_size": 1.0, "mean_absolute_difference_in_changes_between_members_as_percent_of_their_mean_size": 38.2}, "CCSD(T) against ωB97M-V": {"on_each_member's_sign": {"agree": 2, "disagree": 0}, "on_each_pair's_order": {"agree": 1, "disagree": 0}, "mean_difference": 9.3, "mean_absolute_difference_as_percent_of_the_mean_size": 6.3, "mean_absolute_difference_in_changes_between_members_as_percent_of_their_mean_size": 7.9}, "ωB97M-V in C-PCM against ωB97M-V": {"on_each_member's_sign": {"agree": 2, "disagree": 0}, "on_each_pair's_order": {"agree": 1, "disagree": 0}, "mean_difference": 0.35, "mean_absolute_difference_as_percent_of_the_mean_size": 0.9, "mean_absolute_difference_in_changes_between_members_as_percent_of_their_mean_size": 35.5}}}, {"quantity": "the free energy of the whole reaction with the neutral reagent, between separate molecules with no explicit water at 25 °C, in kJ/mol", "methods_and_checks": ["Each cluster is a free molecule, whose name gives the bond that breaks after a dash, or as atoms 1 and 2 of its SMILES, and one step's rate isn't a film's etch rate. The functionals' values are def2-TZVPD single points by PySCF 2.15.1, in SMD water unless another continuum is named, on B3LYP-D4's structures, which a learned potential proposed, and with B3LYP-D4's vibrations. Any CCSD(T) is Psi4 1.11's DLPNO, with MP2's correction to the basis limit and ωB97M-V's solvation. The separate reactants are the cluster alone, and the etchant with its waters, each at 1 mol/L but for water, which is pure.", "Against eight measured equilibria, ωB97M-V's net reactions are 28 kJ/mol (109%) too favourable for the four in which HF replaces a borate's OH, and 6 (47%) off on average for the rest."], "members": [{"member": "Si(OH)₃–OSiH₃", "ωB97M-V": 4.7, "PBE0-D3(BJ)": 5.0, "r²SCAN-D4": 3.9, "LC-ωPBE-D3(BJ)": 6.6, "CCSD(T)": 7.1, "ωB97M-V in C-PCM": 5.4}, {"member": "Si(CH₃)(OH)₂–OSiH₃", "ωB97M-V": 4.8, "PBE0-D3(BJ)": 5.0, "r²SCAN-D4": 4.0, "LC-ωPBE-D3(BJ)": 6.6, "CCSD(T)": 6.9, "ωB97M-V in C-PCM": 5.6}], "agreement": {"margin": 4.0, "all methods": {"on_each_member's_sign": {"agree": 0, "disagree": 0, "too_close_to_tell": 2}, "on_each_pair's_order": {"agree": 0, "disagree": 0, "too_close_to_tell": 1}}, "PBE0-D3(BJ) against ωB97M-V": {"on_each_member's_sign": {"agree": 2, "disagree": 0}, "on_each_pair's_order": {"agree": 0, "disagree": 0, "too_close_to_tell": 1}, "mean_difference": 0.25, "mean_absolute_difference_as_percent_of_the_mean_size": 5.3, "mean_absolute_difference_in_changes_between_members_as_percent_of_their_mean_size": null}, "r²SCAN-D4 against ωB97M-V": {"on_each_member's_sign": {"agree": 0, "disagree": 0, "too_close_to_tell": 2}, "on_each_pair's_order": {"agree": 0, "disagree": 0, "too_close_to_tell": 1}, "mean_difference": -0.8, "mean_absolute_difference_as_percent_of_the_mean_size": 16.8, "mean_absolute_difference_in_changes_between_members_as_percent_of_their_mean_size": null}, "LC-ωPBE-D3(BJ) against ωB97M-V": {"on_each_member's_sign": {"agree": 2, "disagree": 0}, "on_each_pair's_order": {"agree": 0, "disagree": 0, "too_close_to_tell": 1}, "mean_difference": 1.85, "mean_absolute_difference_as_percent_of_the_mean_size": 38.9, "mean_absolute_difference_in_changes_between_members_as_percent_of_their_mean_size": null}, "CCSD(T) against ωB97M-V": {"on_each_member's_sign": {"agree": 2, "disagree": 0}, "on_each_pair's_order": {"agree": 0, "disagree": 0, "too_close_to_tell": 1}, "mean_difference": 2.25, "mean_absolute_difference_as_percent_of_the_mean_size": 47.4, "mean_absolute_difference_in_changes_between_members_as_percent_of_their_mean_size": null}, "ωB97M-V in C-PCM against ωB97M-V": {"on_each_member's_sign": {"agree": 2, "disagree": 0}, "on_each_pair's_order": {"agree": 0, "disagree": 0, "too_close_to_tell": 1}, "mean_difference": 0.75, "mean_absolute_difference_as_percent_of_the_mean_size": 15.8, "mean_absolute_difference_in_changes_between_members_as_percent_of_their_mean_size": null}}}]}